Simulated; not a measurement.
{"formula": "GaCr(BO3)2", "space_group": "R-3", "property": "band gap and magnetic moments under pressure", "method": {"name": "r²SCAN+U (U = 1 eV on Cr), from cells of slightly less and more volume with the shape and atoms relaxed, at 0 K", "program": "dft", "known_error": "In our tests of r²SCAN on nine mostly stiff crystals without moments, the gap's dE/d ln V was on average 1.0 eV from the measured one and its dE/dP 7 meV per GPa, though a soft crystal's error per GPa can be many times that, and those tests say nothing of a magnet's slopes."}, "notes": ["The remaining notes are on the crystal's structure and ground state.", "In our tests on oxides, the gap in r²SCAN with a U missed measured ones by 0.5 eV on average, and was about as often too wide as too narrow.", "r²SCAN+U can choose the wrong magnetic order, or give one to a crystal that really has none."], "caution": "Some of these results are doubtful; see the notes after them.", "structure": {"cell": {"a": 4.579, "c": 14.253}, "sites": [["Ga", "3a", 0, 0, 0], ["Cr", "3b", 0, 0, 0.5], ["B", "6c", 0, 0, 0.2505], ["O", "18f", 0.0011, 0.3011, 0.7495]], "relaxed_in": "r²SCAN+U (U = 1 eV on Cr)", "starting_structure": "a calculated one from the Alexandria database"}, "values": {"gap_slope_with_pressure_meV_per_GPa": null, "gap_slope_with_log_volume_eV": null, "least_direct_gap_slope_with_log_volume_eV": -4.45, "log_moment_slope_with_log_volume": 0.14, "hydrostatic_bulk_modulus_GPa": 208}, "ground_state": {"method": "r²SCAN+U", "program": "dft", "energy_above_hull_meV_per_atom": 0, "band_gap_eV": 3.53, "magnetic_order": "ferromagnetic"}, "notes_on_the_results": {"notes": ["With 2% less and more volume (steps of 0.02 in ln V), and the shape and atoms relaxed, in the same magnetic order, the pressure changes by +4.34 and −3.97 GPa, which is a bulk modulus of 208 GPa. Each 1% of volume changes a by 0.24% and c by 0.53%.", "The r²SCAN+U gap changes by +81 meV when squeezed and by −90 meV when stretched. Those make no single slope, as the bottom of the conduction bands moves to another k-point when stretched. The squeezed side alone gives a dE/d ln V of −4.06 eV and the stretched side −4.49, and neither counts as a result.", "The least direct gap changes by +88 meV when squeezed and by −90 meV when stretched, so its dE/d ln V is −4.45 eV and its dE/dP is 21.4 meV per GPa.", "The integral of the spin density's size, which is 0.32 μB per atom, changes by −0.28% when squeezed and by +0.30% when stretched, so d ln m/d ln V is 0.14. The net moment doesn't change."]}, "run_times": {"this_property": ["r²SCAN+U relaxation in a fixed cell, 5 runs (10 atoms, 448 k-points, spin-polarised): from 9 s (1 step) to 15 s (4 steps) on 16 vCPUs (AMD EPYC), summing to 60 s.", "r²SCAN+U single point with band energies, 3 runs (10 atoms, 448 k-points, spin-polarised): from 7 s (bands at 68 k-points) to 8 s (bands at 41 k-points) on 16 vCPUs (AMD EPYC), summing to 22 s.", "Together these used 22 vCPU-minutes."]}}